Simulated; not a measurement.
{"formula": "NaLi3Zn4F12", "space_group": "Im-3", "property": "spin–orbit splittings at the band edges", "method": {"name": "r²SCAN with spin–orbit coupling", "program": "dft", "known_error": "In our tests on 11 semiconductors with no atom heavier than tellurium, r²SCAN's split-off energies were typically 5% under the measured ones (in Carrier and Wei, arXiv:cond-mat/0403409), while its gaps are usually too narrow, and its spin splittings have had only one test against measurement (Sakano et al., arXiv:1205.3005)."}, "notes": ["The bands, and so the gap, were made self-consistent with spin–orbit coupling, with no atom moved.", "The crystal has an inversion, which with time reversal keeps every level twofold, so no band's spins are split.", "The remaining notes are on the crystal's structure and ground state.", "The gap of a halide in r²SCAN is typically 25 to 35% too narrow, by our tests."], "values": {"r²SCAN_gap_without_the_coupling_eV": 4.81, "r²SCAN_gap_with_the_coupling_eV": 4.81, "valence_top_at": "H", "conduction_bottom_at": "Γ", "valence_spin_splitting_meV": 0, "valence_spin_splitting_coefficient_α_eV_Å": 0, "conduction_spin_splitting_meV": 0, "conduction_spin_splitting_coefficient_α_eV_Å": 0}, "structure": {"cell": {"a": 7.551}, "sites": [["Na", "2a", 0, 0, 0], ["Li", "6b", 0, 0.5, 0.5], ["Zn", "8c", 0.25, 0.25, 0.25], ["F", "24g", 0, 0.1756, 0.3095]], "relaxed_in": "r²SCAN", "starting_structure": "a calculated one from the Alexandria database"}, "ground_state": {"method": "r²SCAN", "program": "dft", "energy_above_hull_meV_per_atom": 34, "magnetic_order": "none"}, "notes_on_the_results": {"notes": ["Without the coupling, neither edge is a threefold level that lies clear of the other bands, so no split-off energy is given."]}, "run_times": {"this_property": ["r²SCAN+SOC single point with band energies (20 atoms, 4×4×4 k-mesh, with a search for the band edges over many further k-points): 14 s on 16 vCPUs (Intel Xeon)."]}}